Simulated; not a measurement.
{"formula": "C3H10N2O3", "space_group": "P2_1/c", "property": "refractive index and optical absorption", "method": {"name": "r²SCAN+rVV10 by independent particles, moved to HSE06's gap, without excitons, local fields, phonons or spin–orbit coupling", "program": "dft", "known_error": "In our tests on three crystals of molecules or rare-gas atoms the refractive index was 6 to 9% too high, partly because their relaxed cells are denser than the measured ones."}, "notes": ["The onsets rest on HSE06's gap, which is too narrow in such crystals, and leave out excitons, which lower a real edge and so take back much of that error, or reverse it. In our two tests, that gap lay 0.3 and 0.4 eV above the measured edge of absorption.", "The remaining notes are on the crystal's structure and ground state.", "In a crystal of molecules, the gap in r²SCAN+rVV10 was typically 35 to 45% narrower than by G₀W₀ in our tests."], "values": {"refractive_index_at_long_wavelengths": 1.58, "electronic_permittivity": 2.5, "refractive_index_at_589_nm": 1.59, "refractive_index_at_589_nm_by_polarisation": {"at 9° from a": 1.55, "along b": 1.6, "nearly perpendicular to the ab plane": 1.64}, "birefringence_at_long_wavelengths": 0.082, "birefringence_at_589_nm": 0.087, "abbe_number": 66, "onset_of_direct_absorption_at_1_per_μm_eV": 7.06, "onset_above_band_gap_eV": 0.31, "onset_of_direct_absorption_at_10_per_μm_eV": 7.56, "direct_absorption_at_589_nm_per_μm": 0, "efficiency_of_an_ideal_solar_cell_0.5_μm_thick_by_direct_absorption_percent": 0.0}, "structure": {"cell": {"a": 7.749, "b": 8.666, "c": 8.059, "beta": 98.96}, "sites": [["C", "4e", 0.1197, 0.009, 0.2475], ["C", "4e", 0.1521, 0.8372, 0.2278], ["C", "4e", 0.3187, 0.0993, 0.4975], ["H", "4e", 0.0116, 0.0205, 0.3185], ["H", "4e", 0.0442, 0.7122, 0.6407], ["H", "4e", 0.0806, 0.0595, 0.1235], ["H", "4e", 0.1593, 0.7231, 0.8473], ["H", "4e", 0.2881, 0.0256, 0.794], ["H", "4e", 0.3206, 0.1762, 0.2576], ["H", "4e", 0.3191, 0.6944, 0.1211], ["H", "4e", 0.3285, 0.6179, 0.5628], ["H", "4e", 0.354, 0.1205, 0.9614], ["H", "4e", 0.4232, 0.6779, 0.7586], ["O", "4e", 0.2535, 0.5003, 0.0846], ["O", "4e", 0.2932, 0.0263, 0.9173], ["O", "4e", 0.4258, 0.2045, 0.5586], ["N", "4e", 0.2705, 0.0954, 0.3274], ["N", "4e", 0.3176, 0.6925, 0.6625]], "relaxed_in": "r²SCAN+rVV10", "starting_structure": "a measured one from the Crystallography Open Database"}, "ground_state": {"method": "r²SCAN+rVV10", "program": "dft", "energy_above_hull_meV_per_atom": 64, "magnetic_order": "none"}, "notes_on_the_results": {"notes": ["Every transition is moved up by 1.16 eV, which makes the least direct gap 6.89 eV, as in HSE06. The band gap in HSE06 is 6.75 eV, and without phonons nothing is absorbed between the two.", "The transition across r²SCAN+rVV10's least direct gap, at Γ, is forbidden or nearly so: its Kane energy 2|p|²/m is under 0.01 eV. The first transition at that point whose mean Kane energy is 1 eV or more lies 0.93 eV higher.", "Some polarisation reaches 1 per μm at 6.96 eV, and at 7.29 eV all of them do, a spread of 0.34 eV. The first polarisation lies at 33° from a and the last at 40° from c, 74° apart.", "Up to 14 eV, the mean ε₂, smoothed by 0.1 eV, has peaks of 2.5 at 8.0 eV and 2.3 at 8.7 eV.", "The remaining notes are on the crystal's structure and ground state.", "Its volume ends 6% smaller than in the measured structure from which it began. The calculation leaves out thermal and zero-point expansion."]}, "run_times": {"this_property": ["HSE06 single point with band energies (72 atoms, 12 k-points, bands at 6 k-points): 23 s on 16 vCPUs (AMD EPYC).", "r²SCAN+rVV10 single point with independent-particle optics (72 atoms, 36 k-points, 18-point k-mesh for the optics, 256 bands, k·p interpolation between the k-points): 38 s on 16 vCPUs (AMD EPYC).", "r²SCAN+rVV10 single point with independent-particle optics (72 atoms, 36 k-points, 1 k-point for the optics, 112 empty bands): 17 s on 16 vCPUs (AMD EPYC).", "Together these used 21 vCPU-minutes."]}}